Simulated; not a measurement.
{"formula": "CuInTe2", "space_group": "I-42d", "property": "effective masses", "method": {"name": "r²SCAN+rVV10 without spin–orbit coupling or phonons, as the bare bands' conductivity masses, averaged over each edge's carriers at 300 K", "program": "The DFT code and BoltzTraP2 26.3.1"}, "notes": ["A carrier's mass is the harmonic mean over directions.", "The distance to the next band is the least at one k-point, among the states within 0.1 eV of the edge.", "A density-of-states mass gives the effective density of states at 300 K, and can lie under the conductivity mass where a band isn't parabolic.", "Spin–orbit coupling on its heavy atoms can change the masses markedly.", "Spin–orbit coupling splits a degenerate valence top, and can make the holes' density-of-states mass lighter.", "The remaining notes are on the crystal's structure and ground state.", "The ground state's two gaps alone don't show whether spin–orbit coupling has inverted the bands.", "r²SCAN+rVV10 puts Cu's and Ag's filled d levels too high, so such a compound's gap is typically 0.6 to 1.1 eV too narrow, and can close.", "With spin–orbit coupling a gap in r²SCAN+rVV10 is usually too narrow, unless the bands are inverted, so it needn't be nearer the real one than the gap without."], "caution": "Some of these results are doubtful; see the notes after them.", "values": {"electron_mass_mₑ": 0.065, "electron_masses_by_direction_mₑ": {"in the ab plane": 0.061, "along c": 0.073}, "electron_density_of_states_mass_mₑ": 0.057, "effective_density_of_conduction_states_at_300_K_per_cm3": 3.4e+17, "conduction_bottom_at": "Γ", "distance_to_the_next_conduction_band_eV": 0.79, "hole_mass_mₑ": 0.48, "hole_masses_by_direction_mₑ": {"in the ab plane": 0.47, "along c": 0.5}, "hole_density_of_states_mass_mₑ": 1.2, "effective_density_of_valence_states_at_300_K_per_cm3": 3.5e+19, "valence_top_at": "Γ", "distance_to_the_next_valence_band_eV": 0.0}, "measured": ["Measured: electron mass 0.155 m_e (density-of-states, n-type, carrier concentration vs temperature).", "Measured: electron mass 0.16 m_e (single crystal, density-of-states, from transport analysis, carrier concentration and mobility).", "Measured: electron mass 0.16 m_e (density-of-states, from fit to transport data, fit to electrical data).", "Measured: electron mass 0.155 m_e (density-of-states, donor degeneracy factor 1/2 assumed, carrier concentration vs temperature).", "Measured: hole mass 0.158 m_e (chalcopyrite, split-off, optical).", "Measured: hole mass 0.85 m_e (in the basal plane).", "Measured: hole mass 0.66 m_e (along c, from free carrier effects, infrared reflectivity).", "Measured: hole mass 0.78 m_e (single crystal, density-of-states mass from hole concentration against temperature).", "Measured: hole mass 0.85 m_e (in the basal plane, from free carrier effects, infrared reflectivity).", "Measured: hole mass 0.66 m_e (along c)."], "structure": {"cell": {"a": 6.199, "c": 12.415}, "sites": [["Cu", "4a", 0, 0, 0], ["In", "4b", 0, 0, 0.5], ["Te", "8d", 0.2156, 0.25, 0.125]], "relaxed_in": "r²SCAN+rVV10", "starting_structure": "a measured one from the Crystallography Open Database"}, "ground_state": {"method": "r²SCAN+rVV10", "program": "dft", "energy_above_hull_meV_per_atom": 0, "magnetic_order": "none"}, "notes_on_the_results": {"notes": ["Two bands meet at the valence top.", "The gap of these bands, 0.46 eV, is well under HSE06's with spin–orbit coupling, 0.77, so a light band's mass is probably too light."], "on_the_method": {"known_error": "These bands' gap is far from HSE06's, which our tests don't cover, and a light band's mass can then be off by a factor of two or more."}}, "run_times": {"this_property": ["r²SCAN+rVV10 single point with band energies (8 atoms, 5×5×5 k-mesh, bands at 30 k-points): 34 s on 4 vCPUs (AMD EPYC).", "r²SCAN+rVV10 single point with band energies, 5 runs (8 atoms, 5×5×5 k-mesh): from 35 s (bands at 128 k-points) to 87 s (bands at 320 k-points) on 16 vCPUs, summing to 4.5 min.", "BoltzTraP2, band interpolation and Boltzmann transport (8 atoms, 5 bands, 631 irreducible k-points): 15 s on 4 vCPUs (AMD EPYC).", "Together these used 75 vCPU-minutes."]}}